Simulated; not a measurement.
{"formula": "TiFeAl", "space_group": "Pnma", "property": "magnetocrystalline anisotropy and orbital moments", "method": {"name": "r²SCAN with spin–orbit coupling, in the projected form, by second variation, summed by tetrahedra, without the spins' canting", "program": "dft", "known_error": "On 20 ferromagnetic metals in our tests, given their measured structures and orders, it had the measured easy direction for 16 and the anisotropy constant within a factor of two for 10, but another order can reverse its sign. r²SCAN has no unique form for spins that can tilt. On 60 random magnets with small cells, in the DFT code but with smearing, older PAW data and coarser k-meshes, the spin–orbit part in its multicollinear form, which we trust less, differed from the projected form's by a median of 21%, and had the other sign for 6."}, "notes": ["The anisotropy is for 0 K, and includes the dipolar energy. We haven't tested the orbital moments against measurements.", "The remaining notes are on the crystal's structure and ground state.", "r²SCAN puts the magnetic metals Cr, Fe and Co too low in energy beside many of their compounds, so one that has been made can seem unstable, most of all where that element is among its competing phases.", "r²SCAN can give a metal moments that are too large, or that the real one lacks, and can choose the wrong order."], "caution": "Some of these results are doubtful; see the notes after them.", "values": {"anisotropy_constant_MJ_per_m3": 0.075, "anisotropy_energy_meV_per_magnetic_atom": 0.02, "easy_axis": "a", "hard_axis": "b", "direction_is_clear_of_the_k_point_error": false, "spin_magnetisation_T": 0.26, "orbital_moments_μB": {"spins along a": {"Ti": -0.016, "Fe": 0.042}, "spins along c": {"Ti": -0.018, "Fe": 0.053}}}, "structure": {"cell": {"a": 5.37, "b": 4.176, "c": 7.575}, "sites": [["Ti", "4c", 0.0271, 0.25, 0.2223], ["Fe", "4c", 0.1828, 0.25, 0.9078], ["Al", "4c", 0.181, 0.25, 0.5734]], "relaxed_in": "r²SCAN", "starting_structure": "a calculated one from the Open Quantum Materials Database"}, "ground_state": {"method": "r²SCAN", "program": "dft", "energy_above_hull_meV_per_atom": 71, "magnetic_order": "ferrimagnetic"}, "notes_on_the_results": {"notes": ["Spin–orbit coupling is added to the collinear state by second variation. In r²SCAN the spin moments within atomic spheres are Ti −0.72, Fe 2.07, Al −0.04 μB. The magnetic atoms are taken to be those of Fe.", "The easiest direction comes out as a. Spins along c cost 0.0199 meV per magnetic atom more, and along b, the hardest, 0.1857. The barrier between the first two is K = 0.075 MJ/m³, to within about 0.042 from the k-points and how they are summed. K is too near its error, so which direction is easier isn't settled.", "In meV per magnetic atom, the energy along c less that along a is made of +0.0240 from spin–orbit coupling in second variation with smearing, −0.0224 from removing the smearing and +0.0182 from the dipolar fields between the atoms (without a sample's shape). Half the change in each element's spin–orbit energy is Ti −0.0090, Fe +0.0351, Al −0.0038. That splits what two elements cause together equally between them, and would add up to the first part if second order were exact. The shares leave out what removing the smearing adds, so they are at best a rough guide to which element causes the anisotropy.", "Orbital moments are means over a site's atoms, projected on orthogonalised (Löwdin) atomic orbitals, in second variation, and positive where parallel to the atom's spin.", "The anisotropy field 2|K|/M would be 0.73 T and the hardness 1.19, but no field, magnetic hardness or energy product is given as a value, since K's sign isn't settled.", "The dipolar part is summed over the spin density of the run without spin–orbit coupling. It leaves out each atom's field on itself, taking an atom to be all the points that lie nearest to it. With touching spheres as the atoms, it would be +0.0192 meV per magnetic atom, in place of +0.0182.", "In its projected form, r²SCAN sees the spin density only along the direction that is being tested, so a tilt of the spins away from that direction has no exchange field. Symmetry lets the spins cant when they lie along some of these directions. The projected form leaves out the energy of that canting, which can exceed the whole anisotropy, and reverse its sign.", "The finest k-mesh has 2,520 points. The directions' energies are summed on it by tetrahedra, which have no smearing but converge more slowly with the k-mesh. The density, the spin and orbital moments and the elements' shares have a Gaussian smearing of 0.1 eV. The PAW data and the cutoff, of 561 eV, are the defaults of the DFT code.", "The remaining notes are on the crystal's structure and ground state.", "Another structure of this formula, one from the Materials Project in space group Amm2, lies 46 meV per atom below the crystal."]}, "run_times": {"this_property": ["r²SCAN single point (12 atoms, 315 k-points, spin-polarised): 73 s on 4 vCPUs (Intel Xeon).", "NumPy and SciPy, dipolar sum over the spin density: 13 s on 4 vCPUs (Intel Xeon).", "r²SCAN single point with force-theorem magnetic anisotropy, continued from the converged state (12 atoms, 315 k-points, 2,520-point k-mesh for the non-self-consistent bands, spin-polarised): 13 min on 4 vCPUs (Intel Xeon).", "Together these used 56 vCPU-minutes."]}}